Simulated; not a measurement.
{"material": "amorphous SiO₂/largely crystalline HfO₂ with an oxide layer of 75% Mg and 25% La", "family": "dipole layers between amorphous silica and largely crystalline hafnia", "design": {"dopant": "La", "codopant": "Mg", "share": 75}, "added_cations_1e14_per_cm2": {"La": 1.81, "Mg": 5.44}, "method": "Learned potentials made this structure. NEP89 quenched the two films, and PET-MAD relaxed them, and then, with every mass set to 25 u, melted the middle of the stack at 5000 K, held it at 3200 K for 4.5 ps, cooled it to 1400 K in 9 ps and then to 100 K, and relaxed it. r²SCAN at 500 eV (PAW, Γ point, dipole correction) then relaxed it for up to 12 steps, towards 0.12 eV/Å. Atoms tagged 0 stayed where the potentials put them, and those tagged 2 moved as one body. The undoped stacks' and crystalline oxides' values were calculated beforehand in the DFT code, with the same PAW files. A threshold shift is the vacuum step of a blank, which is the same stack with a layer of HfO₂, less this stack's.", "check_against_measurements": "This method missed its check: for six elements, differences between mean shifts were 0.32 V off, where 0.25 was allowed and predicting no change gives 0.44. That supports a large change's direction, and not its size. The other quantities are unchecked.", "limits": "There is no silicon channel, gate metal or fixed charge, and the layer was put at the interface by hand. The potentials have no explicit long-range electrostatics. PET-MAD's energies favour large dipoles more than r²SCAN's do, so it probably exaggerates differences between layers. The slab's free faces can set its gap. The melt's height is fixed by an assumed volume for each oxide, which the added thickness mostly repeats.", "note": "This is one small glass. Its step scatters from glass to glass by 0.6 to 1.2 V, depending on the layer, so only the mean of many is a prediction. A state's shares are as the DFT code divides it among the atoms, and another division would give other shares.", "zero_of_the_shifts": "The blank only adds HfO₂ to HfO₂, which should shift nothing, yet its vacuum step lies 0.26 ± 0.05 V from that of the stack with no layer, for an unknown cause. So the zero of these shifts is unsure by about that much, and those from the blank were mostly more negative than the measured ones.", "threshold_shift_of_all_cells_V": {"mean": -0.414, "standard_error": 0.083, "cells": 127, "mean_from_the_stack_with_no_layer": -0.152}, "r2SCAN": {"vacuum_step_hafnia_less_silica_eV": -2.224, "slab_gap_eV": 3.476, "highest_filled_state_shares": {"O": 0.95, "Si": 0.04, "Hf": 0.0, "Mg": 0.01, "La": 0.0}, "lowest_empty_state_shares": {"O": 0.39, "Si": 0.0, "Hf": 0.61, "Mg": 0.0, "La": 0.0}, "threshold_shift_V": 0.22, "largest_force_left_eV_per_angstrom": 0.094, "dopants": {"La": {"effective_coordination_number": 6.1, "oxygen_bond_angstrom": 2.447, "share_of_its_oxygens_on_Si": 0.64, "share_of_its_oxygens_on_Hf": 0.45}, "Mg": {"effective_coordination_number": 4.1, "oxygen_bond_angstrom": 2.018, "share_of_its_oxygens_on_Si": 0.67, "share_of_its_oxygens_on_Hf": 0.46}}, "Si_O_Si_bridges": 40, "oxygens_on_one_Si": 16, "O_O_bonds": 0}, "structure_from_the_learned_potentials": {"cell_angstrom": [10.5, 10.5, 29.0], "elements": "O O Si O Si Si Si O O O O Si O O O O O O O Si O Si O Si O Si Si O O Si O Si O O O O O Si O O Si O Si Si O O Si O O O O Si Si O O O Si O Si O O O O O O O O Si O Si Si O Hf O O Hf O Hf O O Hf O Hf O O O O O Hf Hf O O Hf O O O O Hf O O Hf O O O O O O O Hf Hf O O O O Hf O Hf O Hf Hf O O Hf Hf Hf O O Hf O O Hf O Hf O O O O Hf O Hf O O O O Mg La O Mg La Mg O O Mg O O Mg O O Mg O O", "tags": "01110001101101101001010101101101101111000100010111111011000110001001110122111111122221211221121121211211112212212122222112221121222221112211212111111111111111111", "positions_angstrom": [[1.367, 3.552, 9.246], [0.051, 4.462, 11.38], [7.062, 4.634, 9.693], [3.786, 4.733, 12.462], [2.68, 0.043, 7.451], [1.785, 3.06, 7.75], [7.221, 2.867, 6.135], [6.812, 10.176, 14.46], [10.116, 7.257, 11.016], [1.906, 1.447, 7.683], [6.469, 9.164, 11.588], [5.05, 8.647, 12.102], [5.672, 4.278, 8.838], [9.294, 0.619, 14.491], [5.116, 7.147, 12.732], [3.459, 10.0, 8.797], [1.056, 5.147, 16.116], [0.466, 3.497, 6.825], [2.461, 7.602, 8.777], [2.832, 3.403, 12.747], [6.526, 1.433, 5.734], [7.808, 0.761, 15.146], [8.234, 2.994, 7.487], [7.608, 10.015, 10.778], [9.153, 5.465, 6.757], [3.753, 6.212, 13.149], [8.483, 2.373, 11.117], [6.089, 9.77, 6.968], [7.521, 1.069, 11.182], [5.293, 9.818, 14.888], [8.081, 5.749, 9.076], [10.429, 8.782, 11.007], [10.042, 2.049, 10.786], [5.876, 3.805, 6.348], [4.557, 9.693, 13.358], [0.985, 9.145, 12.266], [6.79, 5.162, 11.248], [0.726, 3.233, 10.714], [10.291, 7.312, 8.07], [7.688, 7.738, 7.546], [4.943, 3.433, 7.659], [7.25, 2.243, 15.178], [8.811, 6.591, 7.878], [9.366, 3.856, 6.605], [3.839, 0.305, 6.304], [3.928, 8.655, 10.94], [5.399, 0.698, 6.7], [2.088, 2.746, 11.489], [8.579, 5.499, 13.478], [6.3, 4.538, 13.88], [2.21, 8.828, 14.602], [1.493, 8.052, 13.384], [7.373, 4.662, 12.68], [5.242, 8.067, 8.758], [7.855, 3.271, 9.954], [10.423, 2.901, 15.288], [3.756, 8.474, 9.329], [8.5, 3.417, 5.216], [6.584, 8.789, 8.135], [1.741, 4.1, 13.777], [0.318, 7.055, 13.947], [1.533, 9.385, 7.155], [3.312, 3.668, 7.448], [7.314, 9.8, 9.184], [3.756, 2.216, 13.365], [0.505, 9.265, 9.548], [5.182, 1.82, 7.89], [0.261, 1.253, 14.993], [8.154, 3.188, 12.539], [1.421, 3.743, 15.323], [1.046, 8.33, 8.334], [9.067, 9.617, 11.266], [8.307, 9.508, 22.25], [4.809, 0.443, 23.777], [5.073, 4.915, 16.438], [4.734, 10.238, 17.984], [8.716, 7.976, 15.674], [4.796, 5.179, 18.349], [8.24, 9.192, 20.18], [4.714, 9.246, 19.976], [10.121, 2.811, 19.708], [10.055, 5.376, 21.969], [1.303, 4.256, 22.254], [3.057, 0.12, 21.966], [3.056, 5.367, 21.959], [3.067, 6.578, 17.827], [10.057, 0.125, 21.958], [8.396, 5.111, 16.167], [1.342, 5.326, 18.253], [6.557, 6.843, 23.351], [1.305, 0.442, 23.778], [3.803, 6.286, 14.738], [9.818, 6.43, 15.636], [1.303, 2.884, 23.728], [4.836, 3.691, 20.042], [6.681, 3.935, 18.197], [4.802, 2.885, 23.732], [8.29, 5.254, 18.308], [3.055, 2.841, 21.772], [8.141, 0.257, 16.644], [6.698, 2.699, 19.697], [8.304, 5.695, 23.784], [6.224, 1.056, 18.686], [1.111, 1.598, 19.297], [8.308, 4.054, 20.137], [3.004, 4.091, 18.29], [10.056, 8.098, 21.771], [6.556, 8.097, 21.768], [6.505, 7.747, 19.635], [10.057, 6.846, 23.356], [4.806, 5.694, 23.773], [4.746, 6.664, 19.826], [10.057, 2.849, 21.77], [8.535, 1.562, 19.594], [3.057, 6.84, 23.347], [3.056, 8.093, 21.763], [10.058, 1.592, 23.352], [6.558, 0.124, 21.96], [6.557, 1.59, 23.356], [2.881, 2.665, 19.656], [10.07, 4.106, 18.203], [8.308, 0.442, 23.778], [1.306, 9.507, 22.25], [3.057, 1.59, 23.356], [10.105, 7.975, 19.589], [3.594, 1.188, 18.616], [8.306, 8.137, 23.724], [3.015, 7.93, 19.548], [4.806, 8.135, 23.721], [8.308, 2.884, 23.726], [4.806, 4.252, 22.253], [6.557, 5.371, 21.962], [8.307, 4.259, 22.256], [0.605, 0.424, 16.342], [9.903, 9.455, 18.215], [1.274, 6.728, 19.715], [1.309, 8.136, 23.722], [4.808, 9.506, 22.25], [4.726, 0.461, 15.902], [8.015, 10.411, 18.583], [1.308, 5.694, 23.78], [1.287, 4.062, 20.143], [6.551, 2.845, 21.775], [2.988, 9.146, 17.829], [1.38, 10.475, 18.2], [6.335, 6.471, 15.352], [10.151, 6.679, 17.708], [2.808, 0.312, 13.487], [4.848, 2.95, 15.302], [9.687, 9.552, 16.227], [1.351, 9.231, 20.061], [5.078, 8.483, 15.752], [3.213, 7.723, 16.03], [2.565, 2.884, 15.975], [6.514, 9.086, 18.142], [8.544, 3.627, 14.761], [2.475, 7.026, 12.57], [6.548, 6.446, 17.99], [10.172, 5.969, 12.331], [1.24, 1.2, 13.796], [8.394, 6.745, 19.702]]}, "structure_after_r2SCAN": {"cell_angstrom": [10.5, 10.5, 29.0], "elements": "O O Si O Si Si Si O O O O Si O O O O O O O Si O Si O Si O Si Si O O Si O Si O O O O O Si O O Si O Si Si O O Si O O O O Si Si O O O Si O Si O O O O O O O O Si O Si Si O Hf O O Hf O Hf O O Hf O Hf O O O O O Hf Hf O O Hf O O O O Hf O O Hf O O O O O O O Hf Hf O O O O Hf O Hf O Hf Hf O O Hf Hf Hf O O Hf O O Hf O Hf O O O O Hf O Hf O O O O Mg La O Mg La Mg O O Mg O O Mg O O Mg O O", "tags": "01110001101101101001010101101101101111000100010111111011000110001001110122111111122221211221121121211211112212212122222112221121222221112211212111111111111111111", "positions_angstrom": [[1.367, 3.552, 9.246], [-0.02, 4.312, 11.359], [7.068, 4.612, 9.68], [3.696, 4.512, 12.347], [2.68, 0.043, 7.451], [1.785, 3.06, 7.75], [7.221, 2.867, 6.135], [6.661, 9.767, 14.423], [10.109, 7.185, 10.936], [1.906, 1.447, 7.683], [6.439, 9.016, 11.565], [5.013, 8.485, 12.065], [5.672, 4.278, 8.838], [9.156, 0.228, 14.367], [5.023, 6.952, 12.613], [3.459, 10.0, 8.797], [0.86, 4.768, 15.971], [0.466, 3.497, 6.825], [2.461, 7.602, 8.777], [2.75, 3.172, 12.618], [6.526, 1.433, 5.734], [7.676, 0.377, 15.036], [8.234, 2.994, 7.487], [7.577, 9.92, 10.791], [9.153, 5.465, 6.757], [3.669, 6.0, 13.03], [8.422, 2.27, 11.062], [6.089, 9.77, 6.968], [7.461, 0.971, 11.21], [5.109, 9.541, 14.848], [8.081, 5.749, 9.076], [10.415, 8.713, 10.974], [9.958, 1.935, 10.651], [5.876, 3.805, 6.348], [4.429, 9.473, 13.309], [1.019, 9.002, 12.223], [6.833, 5.121, 11.248], [0.647, 3.107, 10.64], [10.291, 7.312, 8.07], [7.688, 7.738, 7.546], [4.943, 3.433, 7.659], [7.103, 1.855, 15.014], [8.811, 6.591, 7.878], [9.366, 3.856, 6.605], [3.839, 0.305, 6.304], [3.869, 8.617, 10.937], [5.399, 0.698, 6.7], [1.973, 2.505, 11.386], [8.566, 5.365, 13.475], [6.27, 4.325, 13.817], [2.146, 8.547, 14.566], [1.434, 7.836, 13.33], [7.367, 4.538, 12.661], [5.242, 8.067, 8.758], [7.779, 3.202, 9.936], [10.292, 2.521, 15.16], [3.756, 8.474, 9.329], [8.5, 3.417, 5.216], [6.584, 8.789, 8.135], [1.655, 3.81, 13.669], [0.212, 6.895, 13.876], [1.533, 9.385, 7.155], [3.312, 3.668, 7.448], [7.314, 9.8, 9.184], [3.664, 1.951, 13.176], [0.505, 9.265, 9.548], [5.182, 1.82, 7.89], [0.129, 0.87, 14.874], [8.15, 3.071, 12.503], [1.281, 3.373, 15.182], [1.046, 8.33, 8.334], [9.041, 9.519, 11.279], [8.093, 9.037, 22.119], [4.595, -0.028, 23.646], [4.859, 4.554, 16.323], [4.546, 9.81, 17.851], [8.512, 7.583, 15.62], [4.561, 4.755, 18.233], [8.029, 8.746, 20.051], [4.523, 8.797, 19.854], [9.91, 2.388, 19.569], [9.84, 4.905, 21.837], [1.088, 3.786, 22.123], [2.843, -0.351, 21.834], [2.841, 4.896, 21.828], [2.876, 6.155, 17.715], [9.843, -0.346, 21.826], [8.214, 4.733, 16.058], [1.126, 4.92, 18.108], [6.342, 6.372, 23.219], [1.09, -0.029, 23.647], [3.722, 6.041, 14.618], [9.628, 6.06, 15.438], [1.088, 2.413, 23.597], [4.625, 3.257, 19.915], [6.475, 3.488, 18.041], [4.587, 2.414, 23.601], [8.078, 4.814, 18.165], [2.84, 2.37, 21.641], [8.013, -0.081, 16.548], [6.484, 2.267, 19.557], [8.089, 5.224, 23.653], [6.017, 0.607, 18.593], [0.894, 1.181, 19.149], [8.09, 3.622, 20.004], [2.782, 3.662, 18.167], [9.841, 7.628, 21.64], [6.341, 7.626, 21.636], [6.309, 7.319, 19.506], [9.842, 6.375, 23.225], [4.592, 5.223, 23.642], [4.545, 6.224, 19.714], [9.843, 2.378, 21.639], [8.324, 1.139, 19.47], [2.842, 6.369, 23.216], [2.842, 7.622, 21.632], [9.843, 1.121, 23.221], [6.343, -0.347, 21.829], [6.343, 1.119, 23.224], [2.664, 2.233, 19.521], [9.862, 3.691, 18.065], [8.093, -0.029, 23.647], [1.092, 9.036, 22.118], [2.842, 1.119, 23.225], [9.911, 7.533, 19.431], [3.386, 0.728, 18.546], [8.091, 7.666, 23.592], [2.816, 7.494, 19.43], [4.591, 7.664, 23.59], [8.094, 2.413, 23.594], [4.591, 3.781, 22.122], [6.343, 4.901, 21.831], [8.092, 3.788, 22.124], [0.447, 0.029, 16.218], [9.714, 9.051, 18.102], [1.076, 6.287, 19.599], [1.094, 7.665, 23.591], [4.593, 9.035, 22.118], [4.616, 0.212, 15.854], [7.821, 9.986, 18.467], [1.094, 5.224, 23.648], [1.063, 3.624, 20.023], [6.337, 2.374, 21.643], [2.793, 8.716, 17.719], [1.2, 10.054, 18.079], [6.164, 6.202, 15.353], [10.006, 6.302, 17.563], [2.645, 0.074, 13.081], [4.726, 2.627, 15.148], [9.526, 9.161, 16.121], [1.151, 8.791, 19.94], [4.859, 8.238, 15.754], [3.02, 7.393, 15.96], [2.44, 2.535, 15.83], [6.335, 8.654, 18.013], [8.399, 3.241, 14.687], [2.369, 6.794, 12.475], [6.336, 6.017, 17.884], [10.098, 5.866, 12.221], [1.118, 0.886, 13.685], [8.207, 6.308, 19.55]]}, "run_times": ["melt and quench of 2 cells with the learned potential PET-MAD, 64 runs (161 atoms): 1,964 to 5,217 s each on 4 vCPUs (AMD EPYC, Intel Xeon).", "r²SCAN relaxation, 127 runs (161 atoms): 102 to 968 s each on 16 vCPUs (AMD EPYC, Intel Xeon).", "HSE06 single point, 4 runs (161 atoms): 380 to 702 s each on 16 vCPUs (AMD EPYC, Intel Xeon)."]}